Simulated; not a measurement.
{"formula": "CsPH2Cl8", "space_group": "P-1", "property": "effective masses", "method": {"name": "r²SCAN+rVV10 without spin–orbit coupling or phonons, as the bare bands' conductivity masses, averaged over each edge's carriers at 300 K", "program": "The DFT code and BoltzTraP2 26.3.1", "known_error": "We have no test on bands as narrow as its holes', whose masses depend strongly on the functional, and whose real carriers often hop as small polarons, while in our tests the electrons' masses of 12 semiconductors were 8% off HSE06's."}, "notes": ["A carrier's mass is the harmonic mean over directions.", "The distance to the next band is the least at one k-point, among the states within 0.1 eV of the edge.", "A density-of-states mass gives the effective density of states at 300 K, and can lie under the conductivity mass where a band isn't parabolic.", "Coordinates of k are in the reciprocal axes of the conventional cell.", "The remaining notes are on the crystal's structure and ground state.", "The gap of a halide in r²SCAN+rVV10 is typically 25 to 35% too narrow, by our tests."], "structure": {"cell": {"a": 6.237, "b": 6.255, "c": 7.664, "alpha": 76.68, "beta": 84.61, "gamma": 83.45}, "sites": [["Cs", "1a", 0, 0, 0], ["P", "1g", 0, 0.5, 0.5], ["H", "2i", 0.3917, 0.2204, 0.2771], ["Cl", "2i", 0.0916, 0.5437, 0.7538], ["Cl", "2i", 0.197, 0.1837, 0.5397], ["Cl", "2i", 0.2745, 0.6632, 0.3667], ["Cl", "2i", 0.4612, 0.2132, 0.1127]], "relaxed_in": "r²SCAN+rVV10", "starting_structure": "a calculated one from the Alexandria database"}, "values": {"electron_mass_mₑ": 2.8, "electron_masses_by_direction_mₑ": {"at 16° from c": 1.8, "at 12° from [1−10]": 2.7, "at 16° from [110]": 7.2}, "electron_density_of_states_mass_mₑ": 2.5, "effective_density_of_conduction_states_at_300_K_per_cm3": 9.8e+19, "conduction_bottom_at": "Γ", "distance_to_the_next_conduction_band_eV": 3.33, "hole_mass_mₑ": 9.3, "hole_masses_by_direction_mₑ": {"at 5° from the normal to the bc plane": 5.7, "along c": 8.8, "normal to the ac plane": 31}, "hole_density_of_states_mass_mₑ": 9.0, "effective_density_of_valence_states_at_300_K_per_cm3": 6.7e+20, "valence_top_at": "zone-boundary point k = (0.5, 0, 0.5)", "distance_to_the_next_valence_band_eV": 0.07}, "ground_state": {"method": "r²SCAN+rVV10", "program": "dft", "energy_above_hull_meV_per_atom": 24, "magnetic_order": "none"}, "run_times": {"this_property": ["r²SCAN+rVV10 single point with band energies, 5 runs (12 atoms, 36 k-points): from 7 s (bands at 71 k-points) to 19 s (bands at 320 k-points) on 16 vCPUs (Intel Xeon), summing to 60 s.", "BoltzTraP2, band interpolation and Boltzmann transport (12 atoms, 4 bands, 434 irreducible k-points): 9 s on 4 vCPUs (AMD EPYC).", "Together these used 17 vCPU-minutes."]}}